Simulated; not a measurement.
{"formula": "Ag2TeO5", "space_group": "Cc", "property": "refractive index and optical absorption", "method": {"name": "r²SCAN by independent particles, moved to HSE06's gap, without excitons, local fields, phonons or spin–orbit coupling", "program": "dft", "known_error": "In our tests on 54 crystals with direct gaps over 1.2 eV, it missed the refractive index measured below the gap by 3% on average, while Abbe numbers were about a quarter too high, and absorption near the edge was often only half the measured."}, "notes": ["The onsets share the error of HSE06's gap. In our one test on a compound with trivalent Cu, Ag or Au, the mixed-valent AgO, HSE06's gap was a few tenths of an eV narrower than the measured one, though it often overstates other metals' gaps between d levels."], "caution": "Some of these results are doubtful; see the notes after them.", "values": {"refractive_index_at_long_wavelengths": 2.96, "electronic_permittivity": 8.74, "refractive_index_at_589_nm": 2.29, "refractive_index_at_589_nm_by_polarisation": {"along b": 2.18, "at 21° from c": 1.77, "at 53° from a": 2.9}, "birefringence_at_long_wavelengths": 1.112, "birefringence_at_589_nm": 1.131, "abbe_number": null, "onset_of_direct_absorption_at_1_per_μm_eV": 1.3, "onset_above_band_gap_eV": 0.01, "onset_of_direct_absorption_at_10_per_μm_eV": 1.47, "direct_absorption_at_589_nm_per_μm": 22, "efficiency_of_an_ideal_solar_cell_0.5_μm_thick_by_direct_absorption_percent": 32.5}, "structure": {"cell": {"a": 11.803, "b": 5.994, "c": 7.275, "beta": 122.44}, "sites": [["Ag", "4a", 0, 0.0515, 0], ["Ag", "4a", 0.18, 0.4307, 0.4738], ["Te", "4a", 0.3613, 0.003, 0.3505], ["O", "4a", 0.0461, 0.3801, 0.0425], ["O", "4a", 0.1825, 0.0998, 0.6638], ["O", "4a", 0.3148, 0.3118, 0.3666], ["O", "4a", 0.3647, 0.1193, 0.0995], ["O", "4a", 0.4353, 0.2642, 0.8248]], "relaxed_in": "r²SCAN", "starting_structure": "a calculated one from the Alexandria database"}, "ground_state": {"method": "r²SCAN", "program": "dft", "energy_above_hull_meV_per_atom": 41, "magnetic_order": "none"}, "notes_on_the_results": {"notes": ["Every transition is moved up by 0.72 eV, which makes the least direct gap 1.30 eV, as in HSE06. That is also its band gap, to within 0.02 eV.", "The transition across r²SCAN's least direct gap, at Γ, is weak: its Kane energy 2|p|²/m is 0.04 eV, as a mean over polarisations. No transition at that point up to 3.0 eV higher has a mean Kane energy of 1 eV.", "Some polarisation reaches 1 per μm at 1.30 eV, and at 1.46 eV all of them do, a spread of 0.17 eV. The first polarisation lies along b and the last perpendicular to the ab plane, 90° apart.", "Up to 8 eV, the mean ε₂, smoothed, has peaks of 17 at 1.6 eV and 6.9 at 2.5 eV.", "Light of 589 nm lies above the direct gap, so the index there is the real part of a complex one, which we haven't tested and which can change fast with the wavelength. The mean index rises by 0.7041 from 656 to 486 nm, for an Abbe number of 1.8, which doesn't count, since the crystal absorbs at or near those wavelengths.", "Sunlight (AM1.5G) offers 36.1 mA/cm² above the band gap of 1.29 eV, of which a film 500 nm thick on a mirror, with no reflection at its front, absorbs 35.5. With only the radiative loss of a perfect absorber with that gap, a film's efficiency would be 32.5%. That is as uncertain as the absorption near the edge.", "The shift exceeds the gap that it corrects, so the strength of the absorption near the edge is uncertain. If p, d or f levels of Te form a band edge, spin–orbit coupling mixes them, which can brighten a weak or forbidden transition, though not one that parity forbids, and can shrink the spread between polarisations.", "In hindsight, the test on AgO probably shows no error of HSE06's.", "The remaining notes are on the crystal's structure and ground state.", "At its size, the gap in r²SCAN is typically 20 to 40% too narrow, by our tests, and can be under half the real one."]}, "run_times": {"this_property": ["HSE06 single point with band energies (16 atoms, 75 k-points, bands at 6 k-points): 80 s on 16 vCPUs (AMD EPYC).", "r²SCAN single point with independent-particle optics, 2 runs (16 atoms, 144 k-points): 60 s (1 k-point for the optics, 21 empty bands) and 14 min (48 empty bands) on 4 vCPUs (AMD EPYC).", "Together these used 80 vCPU-minutes."]}}